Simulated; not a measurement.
{"formula": "Na2Ga2GeS6", "space_group": "Fdd2", "property": "an insulator's gap by self-consistent GW, the same whatever the starting functional", "method": {"name": "QSGW, starting from the crystal as relaxed in r²SCAN", "program": "VASP 6.6.1; our DFT code", "as_run": ["QSGW, by VASP on top of our DFT code's G₀W₀, on the structure that r²SCAN relaxed in our DFT code, without spin–orbit coupling or phonons. Starting from HSE06, the levels and orbitals are iterated in both G and the screening."], "by_quantity": ["band gap, least direct gap: QSGW"], "in_general": "Quasiparticle self-consistent GW iterates the levels and orbitals until they reproduce themselves, so it doesn't depend on the starting functional. Its screening lacks the attraction between electrons and holes and is too weak, so its gaps were 0.55 eV wider than measured ones on average over 154 crystals (Großmann and colleagues, 2025). Spin–orbit coupling and phonons, which both narrow gaps, are left out. Our DFT code calculates the first step and VASP the further cycles. Our own scripts extrapolate the first step in plane waves and k-points, add the cycles' change, corrected for their coarse mesh, and interpolate onto denser bands."}, "notes": ["QSGW, by VASP on top of our DFT code's G₀W₀, on the structure that r²SCAN relaxed in our DFT code, without spin–orbit coupling or phonons. Starting from HSE06, the levels and orbitals are iterated in both G and the screening."], "structure": {"cell": {"a": 12.588, "b": 22.667, "c": 7.322}, "sites": [["Na", "16b", 0.0834, 0.2049, 0], ["Ga", "16b", 0.1092, 0.1171, 0.538], ["Ge", "8a", 0, 0, 0.2536], ["S", "16b", 0.0502, 0.4251, 0.5806], ["S", "16b", 0.0643, 0.3612, 0.0689], ["S", "16b", 0.1109, 0.2735, 0.6763]], "relaxed_in": "r²SCAN", "starting_structure": "a measured one from the Crystallography Open Database"}, "values": {"band_gap_by_QSGW_in_eV": 5.16, "least_direct_gap_by_QSGW_in_eV": 5.16}, "notes_on_the_results": {"notes": ["Band gap by QSGW: 5.16 eV, direct, at Γ.", "Between the two edge states HSE06 gives a gap of 3.86 eV, one step of GW from it gives 4.73 and QSGW gives 5.16."], "on_the_method": {"caveats": ["The numerical error is about ±0.10 eV, its largest part from the cycles' k-mesh."], "uncertainty_of_the_calculation": {"band gap": "0.1 eV"}}}, "run_times": {"this_calculation": ["Our DFT code, G₀W₀@HSE06 quasiparticle energies with their ground state (22 atoms, 2×2×2 k-mesh, 1,280 bands, 100 eV screening cutoff): 1.9 min on 16 vCPUs (Intel Xeon).", "Our DFT code, G₀W₀@HSE06 quasiparticle energies with their ground state (22 atoms, 15 k-points, 1,280 bands, 100 eV screening cutoff): 74 s on 60 vCPUs (AMD EPYC).", "Our DFT code, G₀W₀@r²SCAN quasiparticle energies with their ground state (22 atoms, 3 k-points, 1,280 bands, 100 eV screening cutoff): 1.9 min on 4 vCPUs (Intel Xeon).", "Our DFT code, G₀W₀@r²SCAN quasiparticle energies with their ground state, 2 runs (22 atoms, 3 k-points): 2.9 min (2,624 bands, 165 eV screening cutoff) and 3.2 min (1,386 bands, 105 eV screening cutoff) on 16 vCPUs (AMD EPYC).", "Our DFT code, G₀W₀@r²SCAN quasiparticle energies with their ground state (22 atoms, 3 k-points, 5,083 bands, 260 eV screening cutoff): 6.1 min on 60 vCPUs (AMD EPYC).", "Our DFT code, r²SCAN single point with band energies (22 atoms, 21 k-points, bands at 6 k-points): 17 s on 4 vCPUs (AMD EPYC)."]}}